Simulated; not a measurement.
{"title": "H₂O breaking the Si–Si back bond of (*Si)₂Si(OH)₂, with NH₃ as the proton's relay, on Si(111), with one H on each top Si atom (after 1 H₂O)", "sort": "cleavage of a back bond", "process": "chemical etching, by neutral molecules or atoms in a vacuum, with no ions, light or solvent", "equation": "(*Si)₂Si(OH)₂ + H₂O(g) + NH₃(g) → (*Si)Si(OH)₃ + *SiH + NH₃(g)", "notation": "A star marks an atom that is bound to the rest of the solid, a dot a dangling bond, and (g) one molecule or atom in the gas.", "surface": "Si(111), with one H on each top Si atom. On the reacting Si atom, OH took the place of H. The surface had already been through (*Si)₃Si(OH) + H₂O(g) → (*Si)₂Si(OH)₂ + *SiH. Each earlier step gave the lowest such product that a search found, whatever its barrier.", "molecules": ["H₂O, water", "NH₃, ammonia"], "series": [{"series": "A molecule breaks one of a surface atom's bonds (the etchant: H₂O; the surface: Si(111), with one H on each top Si atom; the site: 1; the bond: to *Si (a back bond); the atom's end groups: (OH)₂; the atom's bonds to the solid: 2; the earlier steps: 1 × H₂O)", "what_changes": "the proton's relay", "here": "NH₃"}, {"series": "A molecule breaks one of a surface atom's bonds (the etchant: H₂O; the proton's relay: NH₃; the atom's end groups: (OH)₂; the atom's bonds to the solid: 2; the earlier steps: 1 × H₂O; the kind of bond: one to the solid)", "what_changes": "the surface and its site, and where an atom has unlike bonds the one that breaks", "here": "Si(111), with one H on each top Si atom; site 1; (*Si)₂Si(OH)₂; bond to *Si (a back bond)"}, {"series": "A molecule breaks one of a surface atom's bonds (the etchant: H₂O; the proton's relay: NH₃; the surface: Si(111), with one H on each top Si atom; the site: 1; the atom's end groups at first: (OH); the kind of bond: one to the solid; the earlier steps' gas: H₂O)", "what_changes": "the number of earlier steps on that atom", "here": "1, (*Si)₂Si(OH)₂, bond to *Si (a back bond)"}], "method": {"slab": "The slab was cut from the bulk crystal, with 3 bilayers and an H-capped back. The lowest bilayer and its H are held. For this record DFT relaxed all but the 27 held atoms of the slab's 76 (Si₅₄H₂₀O₂), in a periodic cell of 11.53 by 11.53 Å at 120° (1.15 nm²) that is 27.5 Å high.", "dft": "Plane-wave PAW DFT, with a cutoff of 540 eV (around which the plane waves fade out), a 2×2 mesh of k-points shifted from Γ by 0.5 and 0.5 of a step, Gaussian smearing of 0.01 eV and a dipole correction. Each gas is one molecule in a box, at the same cutoff. Structures were converged on r²SCAN+rVV10's own forces, to 0.03 eV/Å unless a doubt says otherwise, by our optimiser, in which a learned potential only chooses the next point. Each energy is then a single point with a search for lower electronic states, magnetic ones included. The values in HSE06-D3(BJ), rev-vdW-DF2 and RPBE are such single points on r²SCAN+rVV10's structures, and not those methods' own minima or saddles. RPBE has no dispersion term, so can put a state that dispersion binds, as it does a large adsorbed molecule, far too high.", "search": "Paths were searched with the potential PET-MAD (PET-MAD-S 1.6, learned from r²SCAN without spin), with D3(BJ) added. From 2 choices of reacting atoms it relaxed 212 poses with the bonds half made, tried to climb from 22 of them to saddles, and drove the bonds from 16 other starts, and found 27 paths, repeats included. 5 of the lowest paths were then tried in DFT. The record gives one that runs downhill from the gas if there is one, and otherwise the lowest, preferring those without side reactions. Each saddle has a negative curvature in DFT, and was followed down on both sides. A lower path, or another reaction altogether, may exist. Any barrier between the gas and the path's start wasn't searched for in DFT. Beside those counts, a second search from 31 new starts, with another learned potential, offered DFT two further paths. The lowest product was also sought by a second search, from new starts. Adsorbed forms were then sought again, by 236 relaxations on PET-MAD, this time also keeping those in which a proton passes to a base. DFT relaxed none of the new forms.", "clusters": "A value “on a cluster” is the slab's in HSE06-D3(BJ), plus the named method's less HSE06-D3(BJ)'s on H19NO3Si6, which is cut from each structure around the reacting atoms, with H on its 10 cut bonds. A gas is its own cluster. Those runs are the DFT code's, all-electron and scalar-relativistic, with the functionals in x2c-TZVPPall with added diffuse functions, and with no counterpoise correction. CCSD(T) is on restricted Hartree–Fock orbitals, with a frozen core and frozen natural orbitals, in x2c-TZVPPall, and MP2 adds the step to x2c-QZVPPall with diffuse functions, without extrapolating. Whatever the cluster leaves out, such as most of a molecule's binding by dispersion, stays the hybrid's. As a test of the cut, the change from r²SCAN+rVV10 to HSE06-D3(BJ) in the barrier differs by 0.01 eV between cluster and slab, or 1% of that value.", "zero_point_terms": "They are harmonic, from the vibrations of 19 atoms at and around the reacting bonds, with all the others held.", "warnings": "The optimiser's points go through the program's interface for dynamics, which can warn of a trajectory's energy whenever the search jumps to an unrelated structure. A real change of electronic state at a given structure shows against its single point, and is then listed as a doubt."}, "known_errors": ["Where 17 saddles from the same search were set against experiments, mostly for small molecules on silicon and metals, r²SCAN+rVV10's energy from the gas was off by 0.38 eV on average (70% of their mean size), and too low in 16. Against seven measured activation energies of eliminations from silanes, halodisilanes and germanes in the gas, r²SCAN+rVV10 with zero-point terms was off by 0.18 eV on average (8%), and missed our mark on the changes between like reactions (0.28 eV off, or about 100% of their mean size). On those molecules ωB97M-V (7%) and CCSD(T) (5%) met our marks. The highest step of one atom's removal didn't predict the measured activation energies of eight whole etches of Si and SiO₂, and missed our mark. Three of those, all by halogens or their atoms, had a stage for which no path to a stable product was found, and the other five were off by 0.8 eV on average (about 80%).", "In a random 44 steps with a whole barrier, a harder search from another seed moved that by a mean 0.04 eV (3%), and lowered no highest saddle by over 0.05 eV, but in two it found only a barrier 0.3 or 0.5 eV (5 or 48%) higher. Of eight with a partial or stray path, it lowered one by 1.05 eV (75% of those barriers' mean). Of 11 with no barrier, it gave a saddle in one. ", "Energies are electronic ones, extrapolated to no smearing, with no zero-point, thermal or entropy terms and no spin–orbit coupling. They hold for this slab and coverage, and the slab's size wasn't varied for this case.", "A lower adsorbed form may still lie nearby. ", "A surface that earlier steps prepared may not be in its lowest form. "], "doubts": ["Some of these results are doubtful; see the notes after them."], "reacting_bonds": {"mechanism_searched": "The reacting Si atom gains OH, and the Si atom from which it parts gains H. The proton goes by way of NH₃, which takes it and gives up one of its own.", "site_and_mechanism": "by a relay", "bonds_to_form": ["Si46–O77", "N80–H78", "Si43–H81"], "bonds_to_break": ["O77–H78", "N80–H81", "Si46–Si43"]}, "outcome": "Three saddles were found on the path.", "values": [{"quantity": "barrier", "definition": "The energy of saddle 3 less that of the adsorbed complex. It's the path's largest rise from a minimum to a later saddle. The path itself starts 0.46 eV above the latter, and no barrier between those two was calculated.", "eV": {"r²SCAN+rVV10": 1.02, "CCSD(T) on a cluster": 1.28, "HSE06-D3(BJ)": 1.24, "rev-vdW-DF2": 1.13, "RPBE": 1.53, "ωB97M-V on a cluster": 1.2}, "agreement": "The slab's 3 methods with dispersion span 0.22 eV, or 22% of r²SCAN+rVV10's value.", "zero_point_term_to_add_eV": {"r²SCAN+rVV10": -0.12}}, {"quantity": "saddle's energy from the gas", "definition": "The energy of saddle 3 less that of the reactants apart. It's negative where the saddle lies below the gas's level.", "eV": {"r²SCAN+rVV10": 0.04, "CCSD(T) on a cluster": 0.39, "HSE06-D3(BJ)": 0.26, "rev-vdW-DF2": 0.16, "RPBE": 1.1, "ωB97M-V on a cluster": 0.29}, "agreement": "The slab's 3 methods with dispersion agree on the sign, and span 0.22 eV. RPBE, without dispersion, has the same sign as r²SCAN+rVV10.", "zero_point_term_to_add_eV": {"r²SCAN+rVV10": 0.06}}, {"quantity": "reverse barrier", "definition": "The energy of saddle 3 less that of the path's end. It's the largest such rise on the way back from the path's end.", "eV": {"r²SCAN+rVV10": 1.41, "CCSD(T) on a cluster": 1.69, "HSE06-D3(BJ)": 1.47, "rev-vdW-DF2": 1.41, "RPBE": 1.64, "ωB97M-V on a cluster": 1.68}, "agreement": "The slab's 3 methods with dispersion span 0.06 eV, or 4% of r²SCAN+rVV10's value.", "zero_point_term_to_add_eV": {"r²SCAN+rVV10": -0.05}}, {"quantity": "adsorption energy", "definition": "The energy of the adsorbed complex less that of the reactants apart. It's negative where the gas binds, before it reacts. Only places near the reacting sites were searched.", "eV": {"r²SCAN+rVV10": -0.98, "CCSD(T) on a cluster": -0.89, "HSE06-D3(BJ)": -0.98, "rev-vdW-DF2": -0.97, "RPBE": -0.43, "ωB97M-V on a cluster": -0.92}, "agreement": "The slab's 3 methods with dispersion agree on the sign, and span 0.01 eV, or 1% of r²SCAN+rVV10's value. RPBE, without dispersion, has the same sign as r²SCAN+rVV10.", "zero_point_term_to_add_eV": {"r²SCAN+rVV10": 0.18}}, {"quantity": "reaction energy", "definition": "The energy of the products apart less that of the reactants apart. It's negative where the step releases energy. The surface after was relaxed from this path's end, and may not be in its lowest form.", "eV": {"r²SCAN+rVV10": -0.79, "CCSD(T) on a cluster": -0.79, "HSE06-D3(BJ)": -0.63, "rev-vdW-DF2": -0.68, "RPBE": -0.26, "ωB97M-V on a cluster": -0.87}, "agreement": "The slab's 3 methods with dispersion agree on the sign, and span 0.16 eV, or 20% of r²SCAN+rVV10's value. RPBE, without dispersion, has the same sign as r²SCAN+rVV10.", "zero_point_term_to_add_eV": {"r²SCAN+rVV10": 0.02}}, {"quantity": "reaction energy before anything leaves", "definition": "The energy of the path's end less that of the reactants apart.", "eV": {"r²SCAN+rVV10": -1.37, "CCSD(T) on a cluster": -1.31, "HSE06-D3(BJ)": -1.21, "rev-vdW-DF2": -1.25, "RPBE": -0.53, "ωB97M-V on a cluster": -1.39}, "agreement": "The slab's 3 methods with dispersion agree on the sign, and span 0.16 eV, or 12% of r²SCAN+rVV10's value. RPBE, without dispersion, has the same sign as r²SCAN+rVV10.", "zero_point_term_to_add_eV": {"r²SCAN+rVV10": 0.11}}, {"quantity": "desorption energy of what leaves", "definition": "The energy of the products apart less that of the path's end. It includes the surface's relaxation afterwards, and no barrier to it was searched for.", "eV": {"r²SCAN+rVV10": 0.58, "CCSD(T) on a cluster": 0.52, "HSE06-D3(BJ)": 0.58, "rev-vdW-DF2": 0.57, "RPBE": 0.27, "ωB97M-V on a cluster": 0.52}, "agreement": "The slab's 3 methods with dispersion agree on the sign, and span 0.01 eV, or 2% of r²SCAN+rVV10's value. RPBE, without dispersion, has the same sign as r²SCAN+rVV10.", "zero_point_term_to_add_eV": {"r²SCAN+rVV10": -0.09}}], "rate_constants": {"about": "log₁₀ of rates in s⁻¹ over one saddle at one site, by harmonic transition-state theory. Each takes its method's energies, and r²SCAN+rVV10's quantum vibrations of the atoms that the zero-point terms cover, with those under 50 cm⁻¹ raised to that. The spread is that of the methods with dispersion. It isn't the whole error, since tunnelling, other paths, anharmonic motion and the other atoms' entropy are left out. None is given where a barrier is too low for the theory, or from a molecule that the method binds by under 3kT. They haven't been checked against measurements, and aren't rates of growth or etching.", "tables": [{"of": "From the adsorbed complex over saddle 3. The molecule can desorb instead, so this doesn't rank gases by how readily they react.", "rates": [{"celsius": 25, "log10_per_second": {"r²SCAN+rVV10": -3.6, "CCSD(T) on a cluster": -7.9, "HSE06-D3(BJ)": -7.3, "rev-vdW-DF2": -5.4, "RPBE": -12.2, "ωB97M-V on a cluster": -6.7}, "spread_in_decades": 4.3}, {"celsius": 250, "log10_per_second": {"r²SCAN+rVV10": 3.0, "CCSD(T) on a cluster": 0.5, "HSE06-D3(BJ)": 0.9, "rev-vdW-DF2": 1.9, "RPBE": -1.9, "ωB97M-V on a cluster": 1.2}, "spread_in_decades": 2.5}, {"celsius": 600, "log10_per_second": {"r²SCAN+rVV10": 6.5, "CCSD(T) on a cluster": 5.0, "HSE06-D3(BJ)": 5.3, "rev-vdW-DF2": 5.9, "RPBE": 3.6, "ωB97M-V on a cluster": 5.5}, "spread_in_decades": 1.5}]}, {"of": "Backwards from the path's end over saddle 3. The molecule can desorb instead, so this doesn't rank gases by how readily they react.", "rates": [{"celsius": 25, "log10_per_second": {"r²SCAN+rVV10": -11.0, "CCSD(T) on a cluster": -15.8, "HSE06-D3(BJ)": -12.0, "rev-vdW-DF2": -11.0, "RPBE": -14.8, "ωB97M-V on a cluster": -15.5}, "spread_in_decades": 4.8}, {"celsius": 250, "log10_per_second": {"r²SCAN+rVV10": -1.0, "CCSD(T) on a cluster": -3.7, "HSE06-D3(BJ)": -1.6, "rev-vdW-DF2": -1.0, "RPBE": -3.2, "ωB97M-V on a cluster": -3.6}, "spread_in_decades": 2.7}, {"celsius": 600, "log10_per_second": {"r²SCAN+rVV10": 4.3, "CCSD(T) on a cluster": 2.7, "HSE06-D3(BJ)": 4.0, "rev-vdW-DF2": 4.3, "RPBE": null, "ωB97M-V on a cluster": 2.8}, "spread_in_decades": 1.6}]}]}, "notes": ["Where two minima follow each other on the path, the saddle between them wasn't located. They can differ in conformation or in bonding.", "A separate search over sites and conformers found no product of this equation alone that lies more than 0.05 eV below this path's.", "HSE06-D3(BJ)'s values, and those on a cluster that build on them, are less sure, since the program warned of saddle 3 (dispersion reference change)."], "states": {"about": "All of these are r²SCAN+rVV10's, unless a key names another method. An atom's number is its place in the cell, and a bonded neighbour is any atom within about 1.3 times the sum of the covalent radii, which at a saddle can be a mere contact. Energies count from the surface before the step, with any arriving gas far away. An imaginary wavenumber is from DFT's curvature along a direction that the optimiser's model gave, so its size is a lower limit. Stiff vibrations are the harmonic ones above 1300 cm⁻¹, of the atoms around the reacting bonds alone. Bader's charges are left out where their basins were doubtful, and on a slab with covalent bonds between like atoms, where their signs can mislead. Löwdin's are on another scale, and are too positive by the electrons that their orbitals miss, as their mean shows. A slab's gap and edges are those of the whole thin slab at its k-points, surface states and underside included, so they aren't the material's own. Those points omit Γ, so they can overstate even the slab's gap, and serve only to compare states. Where a molecule has no bound empty level, its LUMO is a state of its box. The dipole is the whole cell's, and is positive where its positive end is on top.", "in_order": [{"state": "the surface before the step", "is": "a minimum", "lengths_Å": {"Si46–Si43": 2.38}, "stiff_vibrations_per_cm": [2138, 2146, 3819, 3837], "bonded_neighbours_Å": {"Si43": "Si52 2.34, Si47 2.35, Si46 2.38, Si28 2.39", "Si46": "O74 1.66, O72 1.66, Si43 2.38, Si45 2.38"}, "loewdin_charges_e": {"Si43": -0.06, "Si46": 1.09, "mean of all atoms": 0.04}, "gap_eV": {"r²SCAN+rVV10": 1.48, "HSE06-D3(BJ)": 1.9}, "band_edges_from_the_vacuum_eV": {"r²SCAN+rVV10": {"highest_filled": -4.96, "lowest_empty": -3.48}, "HSE06-D3(BJ)": {"highest_filled": -5.21, "lowest_empty": -3.31}}, "dipole_e_Å": 0.07}, {"state": "the first arriving gas", "is": "a molecule of H₂O", "lengths_Å": {"O77–H78": 0.96}, "stiff_vibrations_per_cm": [1642, 3811, 3913], "bonded_neighbours_Å": {"O77": "H78 0.96, H79 0.96", "H78": "O77 0.96"}, "loewdin_charges_e": {"O77": -0.73, "H78": 0.43, "mean of all atoms": 0.04}, "homo_lumo_gap_eV": {"r²SCAN+rVV10": 7.22, "HSE06-D3(BJ)": 7.97}}, {"state": "the second arriving gas", "is": "a molecule of NH₃", "lengths_Å": {"N80–H81": 1.01}, "stiff_vibrations_per_cm": [1670, 1671, 3475, 3593, 3593], "bonded_neighbours_Å": {"N80": "H82 1.01, H81 1.01, H83 1.01", "H81": "N80 1.01"}, "loewdin_charges_e": {"N80": -0.82, "H81": 0.33, "mean of all atoms": 0.04}, "homo_lumo_gap_eV": {"r²SCAN+rVV10": 6.23, "HSE06-D3(BJ)": 6.76}}, {"state": "the adsorbed complex", "is": "a minimum off the path, the lowest that was found with the gas whole, which may lie at another site", "energy_eV": -0.98, "lengths_Å": {"N80–H78": 1.75, "O77–H78": 1.0, "N80–H81": 1.02, "O77–H76": 1.64, "H81–O72": 2.19}, "bonded_neighbours_Å": {"O72": "H73 0.96, Si46 1.68", "H76": "O74 1.00", "O77": "H79 0.96, H78 1.00", "H78": "O77 1.00", "N80": "H82 1.01, H83 1.01, H81 1.02", "H81": "N80 1.02"}, "loewdin_charges_e": {"O72": -0.75, "H76": 0.39, "O77": -0.71, "H78": 0.38, "N80": -0.76, "H81": 0.32, "mean of all atoms": 0.04}, "gap_eV": {"r²SCAN+rVV10": 1.48, "HSE06-D3(BJ)": 1.91}, "dipole_e_Å": 0.3}, {"state": "the path's start", "is": "a minimum", "energy_eV": -0.52, "lengths_Å": {"Si46–O77": 1.93, "N80–H78": 1.49, "Si43–H81": 3.94, "O77–H78": 1.07, "N80–H81": 1.01, "Si46–Si43": 2.48}}, {"state": "saddle 1", "is": "a saddle", "energy_eV": -0.51, "lengths_Å": {"Si46–O77": 1.85, "N80–H78": 1.3, "Si43–H81": 3.81, "O77–H78": 1.2, "N80–H81": 1.01, "Si46–Si43": 2.5}, "angles_deg": {"H78–O77–Si46": 112, "Si43–Si46–O77": 84, "O77–H78–N80": 170, "H81–N80–H78": 112, "N80–H81–Si43": 89, "Si46–Si43–H81": 76}, "imaginary_wavenumber_per_cm": 325, "bonded_neighbours_Å": {"Si43": "Si52 2.35, Si47 2.36, Si28 2.40, Si46 2.50", "Si46": "O72 1.69, O74 1.70, O77 1.85, Si43 2.50, Si45 2.51", "O77": "H79 0.97, H78 1.20, Si46 1.85", "H78": "O77 1.20, N80 1.30", "N80": "H83 1.01, H81 1.01, H82 1.02, H78 1.30", "H81": "N80 1.01"}, "loewdin_charges_e": {"Si43": -0.07, "Si46": 1.19, "O77": -0.68, "H78": 0.35, "N80": -0.64, "H81": 0.36, "mean of all atoms": 0.04}, "gap_eV": {"r²SCAN+rVV10": 1.42, "HSE06-D3(BJ)": 1.85}, "dipole_e_Å": 0.78}, {"state": "intermediate 1", "is": "a minimum", "energy_eV": -0.54, "lengths_Å": {"Si46–O77": 1.77, "N80–H78": 1.09, "Si43–H81": 3.65, "O77–H78": 1.52, "N80–H81": 1.02, "Si46–Si43": 2.53}}, {"state": "saddle 2", "is": "a saddle", "energy_eV": -0.32, "lengths_Å": {"Si46–O77": 1.68, "N80–H78": 1.04, "Si43–H81": 3.49, "O77–H78": 1.78, "N80–H81": 1.02, "Si46–Si43": 3.19}, "angles_deg": {"H78–O77–Si46": 117, "Si43–Si46–O77": 73, "O77–H78–N80": 139, "H81–N80–H78": 109, "N80–H81–Si43": 98, "Si46–Si43–H81": 73}, "imaginary_wavenumber_per_cm": 40, "bonded_neighbours_Å": {"Si43": "Si52 2.34, Si47 2.36, Si28 2.36", "Si46": "O74 1.65, O77 1.68, O72 1.68, Si45 2.41", "O77": "H79 0.96, Si46 1.68", "H78": "N80 1.04", "N80": "H83 1.01, H81 1.02, H78 1.04, H82 1.05", "H81": "N80 1.02"}, "loewdin_charges_e": {"Si43": -0.25, "Si46": 1.38, "O77": -0.75, "H78": 0.38, "N80": -0.54, "H81": 0.38, "mean of all atoms": 0.04}, "gap_eV": {"r²SCAN+rVV10": 1.13, "HSE06-D3(BJ)": 1.51}, "dipole_e_Å": 0.89}, {"state": "intermediate 2", "is": "a minimum", "energy_eV": -0.32, "lengths_Å": {"Si46–O77": 1.67, "N80–H78": 1.04, "Si43–H81": 3.47, "O77–H78": 1.81, "N80–H81": 1.02, "Si46–Si43": 3.3}}, {"state": "intermediate 3", "is": "a minimum", "energy_eV": -0.32, "lengths_Å": {"Si46–O77": 1.66, "N80–H78": 1.05, "Si43–H81": 2.59, "O77–H78": 1.68, "N80–H81": 1.04, "Si46–Si43": 3.79}}, {"state": "saddle 3", "is": "a saddle", "energy_eV": 0.04, "lengths_Å": {"Si46–O77": 1.65, "N80–H78": 1.02, "Si43–H81": 1.76, "O77–H78": 1.93, "N80–H81": 1.43, "Si46–Si43": 3.99}, "angles_deg": {"H78–O77–Si46": 106, "Si43–Si46–O77": 99, "O77–H78–N80": 138, "H81–N80–H78": 109, "N80–H81–Si43": 159, "Si46–Si43–H81": 47}, "imaginary_wavenumber_per_cm": 1082, "bonded_neighbours_Å": {"Si43": "H81 1.76, Si47 2.33, Si52 2.34, Si28 2.37", "Si46": "O72 1.64, O74 1.64, O77 1.65, Si45 2.37", "O77": "H79 0.96, Si46 1.65", "H78": "N80 1.02", "N80": "H83 1.01, H82 1.01, H78 1.02", "H81": "Si43 1.76"}, "loewdin_charges_e": {"Si43": -0.17, "Si46": 1.48, "O77": -0.76, "H78": 0.35, "N80": -0.63, "H81": 0.14, "mean of all atoms": 0.04}, "gap_eV": {"r²SCAN+rVV10": 1.44, "HSE06-D3(BJ)": 1.87}, "dipole_e_Å": 0.23}, {"state": "the path's end", "is": "a minimum", "energy_eV": -1.37, "lengths_Å": {"Si46–O77": 1.65, "N80–H78": 1.01, "Si43–H81": 1.47, "O77–H78": 2.58, "N80–H81": 4.54, "Si46–Si43": 3.89}, "bonded_neighbours_Å": {"Si43": "H81 1.47, Si52 2.32, Si28 2.32, Si47 2.33", "Si46": "O72 1.61, O74 1.64, O77 1.65, Si45 2.41", "O77": "H79 0.96, Si46 1.65", "H78": "N80 1.01", "N80": "H82 1.01, H83 1.01, H78 1.01", "H81": "Si43 1.47"}, "loewdin_charges_e": {"Si43": 0.17, "Si46": 1.49, "O77": -0.77, "H78": 0.34, "N80": -0.74, "H81": -0.08, "mean of all atoms": 0.04}, "gap_eV": {"r²SCAN+rVV10": 1.46, "HSE06-D3(BJ)": 1.89}, "dipole_e_Å": 0.36}, {"state": "the surface after the step", "is": "a minimum", "lengths_Å": {"Si46–O77": 1.64, "Si43–H81": 1.47, "Si46–Si43": 3.93}, "stiff_vibrations_per_cm": [2142, 2158, 2258, 3780, 3823, 3845], "bonded_neighbours_Å": {"Si43": "H81 1.47, Si28 2.32, Si52 2.32, Si47 2.33", "Si46": "O72 1.64, O77 1.64, O74 1.64, Si45 2.39", "O77": "H79 0.96, Si46 1.64", "H81": "Si43 1.47"}, "loewdin_charges_e": {"Si43": 0.16, "Si46": 1.48, "O77": -0.76, "H81": -0.08, "mean of all atoms": 0.04}, "gap_eV": {"r²SCAN+rVV10": 1.47, "HSE06-D3(BJ)": 1.89}, "band_edges_from_the_vacuum_eV": {"r²SCAN+rVV10": {"highest_filled": -4.82, "lowest_empty": -3.36}, "HSE06-D3(BJ)": {"highest_filled": -5.08, "lowest_empty": -3.19}}, "dipole_e_Å": 0.15}, {"state": "the leaving gas", "is": "a molecule of NH₃", "lengths_Å": {"N80–H78": 1.01}, "stiff_vibrations_per_cm": [1670, 1671, 3473, 3594, 3595], "bonded_neighbours_Å": {"H78": "N80 1.01", "N80": "H83 1.01, H82 1.01, H78 1.01"}, "loewdin_charges_e": {"H78": 0.33, "N80": -0.82, "mean of all atoms": 0.04}, "homo_lumo_gap_eV": {"r²SCAN+rVV10": 6.24, "HSE06-D3(BJ)": 6.76}}]}, "structures": {"about": "Positions in Å of the reacting groups and the atoms that hold them, with the vacuum along +z. The minima and saddles are r²SCAN+rVV10's. The slab is periodic in its plane, so two bonded atoms may be printed a cell apart.", "the path's start": "Si28 1.96 5.51 11.53; Si43 1.95 5.46 13.94; Si45 3.75 2.27 13.89; Si46 3.40 4.17 15.47; Si47 1.86 7.75 14.52; Si52 -0.07 4.42 14.52; O72 2.29 3.53 16.55; O74 4.91 4.00 16.22; O77 3.44 5.80 16.49; H78 2.57 5.93 17.12; H79 4.22 5.72 17.06; N80 1.30 5.90 17.90; H81 0.57 6.47 17.49; H82 1.06 4.92 17.78; H83 1.35 6.11 18.89", "saddle 1": "Si28 1.96 5.51 11.53; Si43 1.96 5.45 13.93; Si45 3.77 2.28 13.89; Si46 3.45 4.19 15.49; Si47 1.87 7.74 14.50; Si52 -0.07 4.42 14.51; O72 2.31 3.54 16.56; O74 4.95 3.93 16.24; O77 3.51 5.79 16.42; H78 2.55 5.93 17.12; H79 4.31 5.75 16.96; N80 1.44 5.88 17.80; H81 0.72 6.48 17.39; H82 1.18 4.91 17.67; H83 1.52 6.09 18.79", "saddle 2": "Si28 1.90 5.54 11.50; Si43 2.07 5.31 13.84; Si45 3.85 2.24 14.01; Si46 3.86 3.70 15.93; Si47 1.93 7.59 14.43; Si52 -0.01 4.43 14.43; O72 2.49 3.32 16.83; O74 5.20 3.23 16.78; O77 3.91 5.32 16.38; H78 2.45 5.99 17.15; H79 4.78 5.73 16.34; N80 1.55 5.67 17.57; H81 0.77 6.01 17.01; H82 1.64 4.63 17.44; H83 1.46 5.95 18.53", "saddle 3": "Si28 1.96 5.55 11.51; Si43 2.02 5.51 13.88; Si45 3.78 2.10 14.04; Si46 3.75 2.84 16.29; Si47 1.78 7.76 14.43; Si52 0.03 4.43 14.47; O72 2.44 3.63 16.88; O74 3.93 1.46 17.17; O77 5.07 3.73 16.75; H78 4.49 5.57 16.72; H79 5.85 3.23 16.98; N80 3.64 6.09 16.50; H81 3.12 5.66 15.25; H82 2.93 5.83 17.18; H83 3.81 7.09 16.54", "the path's end": "Si28 1.86 5.58 11.35; Si43 1.86 5.49 13.67; Si45 3.85 2.15 14.06; Si46 3.93 3.33 16.15; Si47 1.97 7.66 14.51; Si52 0.01 4.37 14.51; O72 2.92 4.58 16.31; O74 3.64 2.11 17.22; O77 5.42 3.85 16.61; H78 5.00 6.09 17.82; H79 6.00 3.16 16.94; N80 4.05 6.44 17.90; H81 3.06 4.66 13.84; H82 3.79 6.43 18.88; H83 4.05 7.40 17.58"}, "notes_on_the_results": {"doubts": ["The path's start lies 0.46 eV above the adsorbed complex. No path up to it was converged, so a higher saddle may lie there."]}, "run_times": ["relaxations with the learned potential PET-MAD and D3(BJ), 2 runs (73 to 76 atoms): 78 to 123 s each on 8 vCPUs (AMD EPYC, Intel Xeon).", "r²SCAN+rVV10 relaxation, with the learned potential PET-MAD choosing the steps, 18 runs (73 to 83 atoms): 27 to 165 s each on 16 vCPUs (AMD EPYC, Intel Xeon, Intel Xeon Platinum 8488C).", "r²SCAN+rVV10 single point, with a search for lower electronic states, 26 runs (73 to 83 atoms): 36 to 304 s each on 16 vCPUs (AMD EPYC, Intel Xeon, Intel Xeon 6975P-C).", "search for the lowest product with the learned potential PET-MAD and D3(BJ), 3 runs (76 to 83 atoms): 187 to 341 s each on 16 vCPUs (AMD EPYC, Intel Xeon).", "r²SCAN+rVV10 relaxation of a molecule in the DFT code, with the learned potential PET-MAD choosing the steps, 4 runs (3 to 4 atoms): 9 to 36 s each on 8 vCPUs (AMD EPYC, Intel Xeon).", "r²SCAN+rVV10 single point of a molecule in the DFT code, with a search for lower electronic states, 4 runs (3 to 4 atoms): 13 to 52 s each on 8 vCPUs (AMD EPYC, Intel Xeon).", "search for the step's paths with the learned potential PET-MAD and D3(BJ) (83 atoms): 4,752 s on 16 vCPUs (AMD EPYC).", "starts for a second search with the learned potential PET-MAD and D3(BJ) (83 atoms): 158 s on 8 vCPUs (Intel Xeon).", "searches for saddles and their ends with a learned potential, and not DFT (83 atoms): 165 s on one shared H100.", "single points on a second search's paths with the learned potential PET-MAD and D3(BJ) (83 atoms): 130 s on 4 vCPUs (Intel Xeon).", "r²SCAN+rVV10 search for saddles and their ends in the DFT code, with the learned potential PET-MAD choosing the steps (83 atoms): 1,129 s on 16 vCPUs (AMD EPYC).", "first guesses at the step's saddles with the learned potential PET-MAD and D3(BJ) (79 atoms): 257 s on 16 vCPUs (AMD EPYC).", "relaxations with a learned potential, and not DFT (79 atoms): 46 s on one shared H100.", "checks of the proposed structures with the learned potential PET-MAD and D3(BJ) (79 atoms): 12 s on 8 vCPUs (Intel Xeon).", "rev-vdW-DF2 single point of a molecule in the DFT code, with a search for lower electronic states, 3 runs (3 to 4 atoms): 9 to 25 s each on 8 vCPUs (AMD EPYC).", "RPBE single point of a molecule in the DFT code, with a search for lower electronic states, 3 runs (3 to 4 atoms): 6 to 15 s each on 8 vCPUs (AMD EPYC).", "HSE06-D3(BJ) single point of a molecule in the DFT code, with a search for lower electronic states, 3 runs (3 to 4 atoms): 11 to 51 s each on 8 vCPUs (AMD EPYC, Intel Xeon).", "rev-vdW-DF2 single point, with a search for lower electronic states (76 atoms): 46 s on 16 vCPUs (AMD EPYC).", "RPBE single point, with a search for lower electronic states (76 atoms): 33 s on 16 vCPUs (AMD EPYC).", "HSE06-D3(BJ) single point, with a search for lower electronic states (76 atoms): 305 s on 16 vCPUs (AMD EPYC).", "rev-vdW-DF2 single points on 6 structures in the DFT code, with a search for lower electronic states (83 atoms): 381 s on 16 vCPUs (AMD EPYC).", "RPBE single points on 6 structures in the DFT code, with a search for lower electronic states (83 atoms): 176 s on 16 vCPUs (AMD EPYC).", "HSE06-D3(BJ) single points on 6 structures in the DFT code, with a search for lower electronic states (83 atoms): 90 s on one H100.", "r²SCAN+rVV10 force constants by finite differences in the DFT code, 7 runs (76 to 83 atoms): 771 to 3,136 s each on 16 vCPUs (AMD EPYC, Intel Xeon, Intel Xeon 6975P-C, Intel Xeon Platinum 8488C).", "r²SCAN+rVV10 force constants by finite differences in the DFT code, 3 runs (3 to 4 atoms): 32 to 107 s each on 8 vCPUs (AMD EPYC).", "search for adsorbed complexes with the learned potential PET-MAD and D3(BJ), 2 runs (83 atoms): 678 to 683 s each on 16 vCPUs (AMD EPYC).", "single points of a molecule or a capped cluster in HSE06-D3(BJ), ωB97M-V, r²SCAN+rVV10, in a triple-zeta basis, in the DFT code, 10 runs (3 to 29 atoms): 2 to 76 s each on 8 vCPUs (AMD EPYC, Intel Xeon).", "CCSD(T) of a molecule or a capped cluster in a triple-zeta basis, with MP2 in a quadruple-zeta one, in the DFT code, 2 runs (22 to 25 atoms): 170 to 326 s each on 16 vCPUs (Intel Xeon, Intel Xeon 6975P-C).", "CCSD(T) of a molecule or a capped cluster in a triple-zeta basis, with MP2 in a quadruple-zeta one, in the DFT code, 3 runs (3 to 4 atoms): 3 to 8 s each on 8 vCPUs (AMD EPYC, Intel Xeon).", "CCSD(T) of a molecule or a capped cluster in a triple-zeta basis, with MP2 in a quadruple-zeta one, in the DFT code, 5 runs (29 atoms): 263 to 383 s each on 32 vCPUs (AMD EPYC 9755, Intel Xeon)."]}